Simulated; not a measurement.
{"formula": "Ag2CrF8", "space_group": "P-1", "property": "a calculation that gave no result", "of": {"calculation": "a fit to the energies of spin orders", "settings": {"transition": "Néel"}}, "method": {"name": "a fit to the energies of spin orders, for the crystal as relaxed in r²SCAN", "program": "The DFT code for the ground state"}, "notes": ["The remaining notes are on the crystal's structure and ground state.", "r²SCAN can choose the wrong magnetic order, or give one to a crystal that really has none."], "caution": "The crystal's structure or ground state is in some doubt; see the notes after the results.", "structure": {"cell": {"a": 4.219, "b": 5.315, "c": 6.708, "alpha": 68.28, "beta": 90.03, "gamma": 91.8}, "sites": [["Ag", "2i", 0.2291, 0.2916, 0.4131], ["Cr", "1a", 0, 0, 0], ["F", "2i", 0.2525, 0.0986, 0.7564], ["F", "2i", 0.2283, 0.7101, 0.1308], ["F", "2i", 0.2413, 0.2018, 0.1084], ["F", "2i", 0.2692, 0.7044, 0.5711]], "relaxed_in": "r²SCAN", "starting_structure": "a calculated one from the Alexandria database"}, "ground_state": {"method": "r²SCAN", "program": "dft", "energy_above_hull_meV_per_atom": 55, "magnetic_order": "antiferromagnetic"}, "notes_on_the_results": {"notes": ["The calculation in r²SCAN gave no ordering temperature. The couplings were to be fitted to the energies of collinear orders. 17 runs were made, in cells of up to 22 atoms, of which 12 are left out, for moments that changed their sizes or directions. The k-meshes have 72 to 80 points. That leaves too few to fix the couplings, so there are no values. Spins that turn over or change size with their order don't follow a Heisenberg model.", "The remaining notes are on the crystal's structure and ground state.", "Without a U, the gap in r²SCAN of a compound with moments on an open d shell can be several times too narrow."]}, "run_times": {"this_calculation": ["r²SCAN single point, 17 runs (spin-polarised): from 11 s (11 atoms, 144 k-points) to 38 s (22 atoms, 72 k-points) on 16 vCPUs, summing to 5.4 min."]}}